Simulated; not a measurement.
{"formula": "Cs2K12Se7", "space_group": "P-6", "property": "electric field gradients and quadrupole couplings", "method": {"name": "r²SCAN+rVV10", "program": "dft", "known_error": "In our tests on 74 crystals, 83 quadrupole couplings of various elements lay typically 10% from the measured ones, and within 25% four times in five, though small ones can be far off."}, "notes": ["The gradients are for atoms at rest. Vzz is the tensor's principal value of largest size. A coupling is the size of eQVzz/h, for the isotope's tabulated quadrupole moment Q (Stone, IAEA, INDC(NDS)-0833, 2021). A site's number counts its element's sites in the structure's order.", "The remaining notes are on the crystal's structure and ground state.", "The gap in r²SCAN+rVV10 is typically 20 to 30% too narrow, by our tests."], "caution": "Some of these results are doubtful; see the notes after them.", "structure": {"cell": {"a": 13.037, "c": 5.028}, "sites": [["Cs", "1a", 0, 0, 0], ["Cs", "1d", "1/3", "2/3", 0.5], ["K", "3j", 0.0973, 0.3948, 0], ["K", "3j", 0.3889, 0.2148, 0], ["K", "3k", 0.0566, 0.7734, 0.5], ["K", "3k", 0.5479, 0.1143, 0.5], ["Se", "1e", "2/3", "1/3", 0], ["Se", "3j", 0.0819, 0.6303, 0], ["Se", "3k", 0.2579, 0.047, 0.5]], "relaxed_in": "r²SCAN+rVV10", "starting_structure": "a calculated one from the Alexandria database"}, "values": {"sites": {"Cs1": {"Vzz_1e21_V_per_m2": -4.83, "asymmetry": 0.0, "isotope": "133Cs", "quadrupole_coupling_size_MHz": 0.401, "highest_NQR_line_MHz": 0.086}, "Cs2": {"Vzz_1e21_V_per_m2": -4.9, "asymmetry": 0.0, "isotope": "133Cs", "quadrupole_coupling_size_MHz": 0.406, "highest_NQR_line_MHz": 0.087}, "K1": {"Vzz_1e21_V_per_m2": -1.19, "asymmetry": 0.86, "Vzz_axis": "at right angles to c (towards a neighbouring Se)", "isotope": "39K", "quadrupole_coupling_size_MHz": 1.74, "highest_NQR_line_MHz": 0.969}, "K2": {"Vzz_1e21_V_per_m2": -1.44, "asymmetry": 0.06, "Vzz_axis": "at right angles to c", "isotope": "39K", "quadrupole_coupling_size_MHz": 2.1, "highest_NQR_line_MHz": 1.05}, "K3": {"Vzz_1e21_V_per_m2": -0.92, "asymmetry": 0.07, "Vzz_axis": "at right angles to c", "isotope": "39K", "quadrupole_coupling_size_MHz": 1.34, "highest_NQR_line_MHz": 0.669}, "K4": {"Vzz_1e21_V_per_m2": 1.57, "asymmetry": 0.08, "Vzz_axis": "at right angles to c (towards a neighbouring Se)", "isotope": "39K", "quadrupole_coupling_size_MHz": 2.29, "highest_NQR_line_MHz": 1.15}, "Se1": {"Vzz_1e21_V_per_m2": 4.24, "asymmetry": 0.0}, "Se2": {"Vzz_1e21_V_per_m2": -0.7, "asymmetry": 0.68}, "Se3": {"Vzz_1e21_V_per_m2": 2.81, "asymmetry": 0.62}}}, "ground_state": {"method": "r²SCAN+rVV10", "program": "dft", "energy_above_hull_meV_per_atom": 15, "magnetic_order": "none"}, "notes_on_the_results": {"notes": ["Where the asymmetry is near 1, Vzz's sign and axis say little."]}, "run_times": {"this_property": ["r²SCAN+rVV10 single point with electric field gradients (21 atoms, 72 k-points): 36 s on 16 vCPUs (Intel Xeon)."]}}